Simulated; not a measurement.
{"formula": "SrZn(CN2)2", "space_group": "Cmcm", "property": "relaxed structure and formation energy", "method": {"name": "r²SCAN", "program": "dft", "known_error": "On compounds other than oxides and halides in our tests, it missed measured formation enthalpies by 0.06 eV per atom and volumes by 1.6% on average. Its competing phases and elements may have used any of our builds. Put on one zero, their energies agreed within 0.13 meV per atom in nine of ten, but about one magnetic run in fifty ended in another state."}, "notes": ["The hull is built from a list of measured and predicted phases of these elements, in the same method. Most of those were relaxed by a learned potential and then loosely by DFT, which in a few left the potential's cell as it was.", "A label such as C1 counts that element's sites, in the structure's order.", "Our list of phases has no other structure of this formula, so none was compared.", "The gap in r²SCAN is typically 20 to 30% too narrow, by our tests."], "caution": "Some of these results are doubtful; see the notes after them.", "values": {"formation_energy_eV_per_atom": -0.57, "energy_above_hull_meV_per_atom": 0, "cohesive_energy_eV_per_atom": 5.28, "band_gap_eV": 3.45, "gap_is_direct": false, "least_direct_gap_eV": 3.51, "density_g_per_cm3": 3.38, "volume_Å3_per_atom": 14.31, "magnetic_order": "none", "dimensions_of_bonding": 3, "is_polar": false, "nearest_neighbours_Å": {"C–N": 1.2, "Zn–N": 2.01, "Sr–N": 2.53}, "neighbours": {"Sr": "8 N (2 at 2.53, 4 at 2.67 and 2 at 3.30 Å)", "Zn": "4 N (2 at 2.01 and 2 at 2.02 Å) [ZnN₄ tetrahedron, angles 105 to 126°]", "C1 and C2": "2 N at 1.20 to 1.26 Å (180° apart)", "N1": "1 C at 1.26 Å, 2 Zn at 2.02 Å and 2 Sr at 3.30 Å", "N2": "1 C at 1.20 Å and 2 Sr at 2.53 Å", "N3": "1 C at 1.22 Å, 1 Zn at 2.01 Å (C–N–Zn 124°) and 2 Sr at 2.67 Å"}, "shortest_distances_of_other_pairs_Å": {"Sr–C": 3.42, "Sr–Sr": 3.6, "Zn–Zn": 3.6, "Sr–Zn": 3.66}, "lowest_mixture_of_other_formulas": [{"formula": "SrCN2", "space_group": "Pnma", "share_of_atoms": 0.5, "formation_energy_eV_per_atom": -0.982, "structure_is_from": "the Materials Project"}, {"formula": "ZnCN2", "space_group": "I-42d", "share_of_atoms": 0.5, "formation_energy_eV_per_atom": -0.149, "structure_is_from": "the Materials Project"}], "energy_above_that_mixture_meV_per_atom": -4}, "structure": {"cell": {"a": 3.601, "b": 19.968, "c": 6.367}, "sites": [["Sr", "4c", 0, 0.3783, 0.25], ["Zn", "4c", 0, 0.1199, 0.25], ["C", "4a", 0, 0, 0], ["C", "4c", 0, 0.7289, 0.25], ["N", "4c", 0, 0.6659, 0.25], ["N", "4c", 0, 0.7889, 0.25], ["N", "8f", 0, 0.0613, 0.506]], "relaxed_in": "r²SCAN", "before_relaxation": {"source": "a calculated one from the Open Quantum Materials Database", "space_group": "Cmcm", "cell": {"a": 3.591, "b": 20.035, "c": 6.295}, "sites": [["Sr", "4c", 0, 0.378, 0.25], ["Zn", "4c", 0, 0.1195, 0.25], ["C", "4a", 0, 0, 0], ["C", "4c", 0, 0.7289, 0.25], ["N", "4c", 0, 0.6657, 0.25], ["N", "4c", 0, 0.7892, 0.25], ["N", "8f", 0, 0.0615, 0.5098]]}}, "notes_on_the_results": {"notes": ["A learned potential took the relaxation's first steps, and DFT finished it. Its relaxation looked for no distortion of lower symmetry, except any that an order of spins or orbitals brings. A separate calculation of its harmonic phonons, in the same method, gave an imaginary mode. That may mean that the crystal would distort at 0 K. These values are for the structure as given.", "Through its 8 N, Sr shares faces with 2 Sr, edges with 4 Zn, and corners with 2 Sr. Through its 4 N, Zn shares edges with 4 Sr, and corners with 2 Zn (Zn–N–Zn 126°). That count leaves out C.", "The formation energy is relative to fcc Sr (ferromagnetic in r²SCAN, unlike the real metal; the moments lower that metal by about 8 meV per Sr atom), hcp Zn, graphite and N₂ molecules.", "The relaxed crystal is itself among the listed phases, one from OQMD.", "No moments survive from a start with parallel spins.", "The band gap is indirect, from Γ to the zone-boundary point k = (0, 1, 0). The least direct gap lies at a point near k = (0, 0.33, 0). Here k is in the reciprocal axes of the conventional cell."]}, "run_times": {"relaxation_and_ground_state": ["The learned potential PET-MAD, first guess at the structure, which DFT may not use (16 atoms): 9 s on 4 vCPUs (Intel Xeon).", "r²SCAN single point, 2 runs (16 atoms): 11 s (40 k-points, spin-polarised) and 14 s (200 k-points) on 4 vCPUs (AMD EPYC).", "r²SCAN relaxation (16 atoms, 40 k-points, 6 steps): 15 s on 4 vCPUs (AMD EPYC).", "r²SCAN single point with band energies (16 atoms, 40 k-points, bands at 62 k-points): 7 s on 16 vCPUs (AMD EPYC).", "r²SCAN single point with band energies (16 atoms, 40 k-points, bands at 22 k-points): 9 s on 4 vCPUs (AMD EPYC).", "Together these used 5.7 vCPU-minutes."]}}